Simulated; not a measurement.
{"film": "amorphous In–Ga oxide (In:Ga = 1:1)", "defect": "one added H", "method": "Plane-wave PAW DFT in VASP 6.6.1, with the potentials In_d, Ga_d_GW, Zn, O and H, at 450 eV, in a periodic amorphous cell of about 72 metal atoms, made self-consistent at the one k-point (¼, ¼, ¼). Each run begins with a rough one in PBEsol, which in a charged cell gives a BRMIX warning, as it starts from neutral atoms. Every run is a single point at a structure that r²SCAN relaxed in our DFT code, in a cell that a learned potential had quenched. A defect's structure is a minimum from a search about one site. It needn't be the lowest there, nor its charge the stable one. The cell has one defect for about 100 O, and a uniform background cancels any charge. Its O are matched to the perfect film's by the least movement, which also names any vacant site, and a distance from the defect is from the nearest of that site and its H. r²SCAN and LAK are meta-GGAs, and HSE06 is a screened hybrid. A shift is a core electron's binding energy, as XPS sees it, less its element's mean in the perfect cell. An initial-state shift has no hole, and is that of the depth of r²SCAN's 1s level, for the metals too. A shift with the hole comes from the cost in total energy of taking an electron from one atom's O 1s, In 3d, Ga 2p or Zn 2p shell and out of the cell, while the valence electrons relax, without spin, and the atoms and the other core electrons are held. That cost less the 1s level's depth is set against its mean over eight O, or two atoms of that metal, drawn at random from the perfect cell, and the difference is added to the initial-state shift. A defect's cell is aligned with the perfect one on the levels of the half of the atoms that lie furthest from the defect. The atoms described are any hydroxyl's O, the nearest metal to any H on metal and, where electrons are trapped, the nearby metal or pair of metals whose spheres gain most s electrons in r²SCAN. Beside an H, those must also match the metals that hold the electrons in our DFT code. If that leaves no O or no metal, the most changed one is added, which is that within 4 Å whose 1s level the defect moves most, up or down. In, Ga and Zn count as bonded to O within 2.65, 2.35 and 2.5 Å, and to H within 2.45, 2.2 and 2.25, and H to O within 1.3.", "film's_making": "The film is modelled by 8 cubic, periodic and stoichiometric cells of 180 atoms, with no surface and no hydrogen of their own. A learned potential cooled each from a melt, at 10 K/ps from 1,900 to 700 K, at no pressure. r²SCAN relaxed the cells to zero pressure, though a cube keeps a shear stress of about 1 GPa, and aged them: it put a vacancy (neutral, and +2) or a proton at each O, or a hydride beside each metal atom, relaxed, undid that and relaxed again, and kept any form that was over 0.04 eV lower with no O–O or metal–metal bond. A wider search can still find lower ones. A sputtered or ALD film isn't made so, and its structure may differ.", "known_errors": "An initial-state shift can have the wrong sign beside a defect: in our first 450 or so defects, r²SCAN's hole added 0.4 to 1.0 eV at a hydroxyl, and took 0.3 to 1.0 eV from a metal with trapped electrons, 0.2 ± 0.1 from a hydride's metal and 0.1 ± 0.2 from an O beside a vacancy. Beside a charged defect that was alone, with no free carriers, the shifts would be roughly 0.2 eV higher for each positive charge and lower for each negative one, which can be 100% of them, and that isn't added. The few drawn atoms leave the zero of the shifts with a hole unsure by about 0.04 eV, or 8% of a shift of 0.5 eV. In five defects' cells, a cutoff of 600 eV or four k-points moved r²SCAN's shifts by at most 0.01 eV, or 2% of their mean size. Between gases, such shifts were within about 5% of those of PySCF with all electrons, though each metal had only two or three gases. No larger cell was tried, and no second code has repeated a film.", "lab_check": "Against hydroxyls' measured O 1s shifts in eight crystalline hydroxides and oxyhydroxides, r²SCAN's were 14% (0.16 eV) off on average, mostly too small, which passes our bar of 25%. LAK's and HSE06's were 12% off. In amorphous InGaZnO₄, ZnGa₂O₄ and ZnAl₂O₄, seven separations of O 1s from a metal's line, less the same in that metal's own oxide, were 92% (0.23 eV) off in r²SCAN, which misses that bar, though the sources themselves scatter by 0.1 to 0.3 eV. The shifts of metal–metal bonds in GaSe and InSe had the right sign and were 33% too small, but are too few for a test. No shift at a vacancy or a hydride was checked.", "series": "XPS shifts: added H atoms in amorphous In–Ga oxide (In:Ga = 1:1)", "cell": {"name": "cell 7, site 74", "atoms_with_no_defect": "In36 Ga36 O108", "side_Å": 13.26, "film's_density_g/cm³": 6.02}, "charge": "−1", "hydrogen_is": "a hydroxyl", "atoms_within_4_Å_of_the_defect_or_described_below,_by_their_numbers_in_this_cell,_xyz_in_Å": "H 180: 0.00 0.00 0.00; O 111: 0.07 -0.52 0.81; O 164: 1.23 1.46 -1.17; Ga 38: 0.15 0.89 2.14; O 86: -2.30 0.55 -0.47; Ga 64: 0.83 0.11 -2.41; In 2: -2.22 -0.85 1.05; O 109: -0.47 2.32 1.19; O 74: 1.10 -1.64 -1.94; In 21: 1.89 -2.22 0.08; Ga 44: 2.80 1.25 0.02; O 105: 2.19 1.28 1.76; O 117: -0.88 0.25 -3.15; O 113: -1.75 0.51 2.72; O 172: -2.22 -2.59 -0.11; Ga 63: -2.55 0.26 -2.27; O 177: 3.36 -0.44 -0.57; Ga 65: 0.38 3.08 -1.51; In 8: -2.39 2.55 0.30; In 6: -0.25 -3.63 -0.74; O 101: 0.66 0.00 3.66; O 103: -1.44 3.11 -1.44; O 160: 2.98 -1.77 1.94", "about_this_form": ["Its H is bonded as at charge +1, and metals nearby trap the two further electrons. Except in Ga-rich films with no In, such forms nearly always lie over their site's form at +1 in HSE06, even with the Fermi level at the conduction edge.", "The film doesn't go back once this defect is undone, so its changes include a lasting rearrangement."], "atoms": [{"line": "O 1s of atom 111", "is": "a hydroxyl's O", "neighbours_(and_how_many_O_each_metal_has)": "Ga at 1.94 Å (5 O), In at 2.32 Å (6 O), In at 2.59 Å (5 O); H at 0.970 Å", "from_the_defect_Å": 0.97, "in_the_perfect_film": "Ga at 1.86 Å (5 O), In at 2.16 Å (6 O), In at 2.18 Å (6 O)", "moved_from_there_Å": 0.2, "initial-state_shift_in_r²SCAN_eV": 1.14, "of_which_the_change_from_the_perfect_film_eV": 1.5, "shift_with_the_hole_eV": {"r²SCAN": 1.79, "LAK": 1.94, "HSE06": 1.8}}, {"line": "In 3d of atom 21", "is": "a metal with a share of the trapped electrons", "neighbours": "O at 2.12, 2.20, 2.25, 2.40 and 2.59 Å; nearest metal In at 2.70 Å", "from_the_defect_Å": 2.92, "in_the_perfect_film": "O at 2.03, 2.16, 2.16, 2.18, 2.22 and 2.23 Å; nearest metal In at 3.12 Å", "moved_from_there_Å": 0.51, "s_electrons_gained_in_r²SCAN": 0.14, "initial-state_shift_in_r²SCAN_eV": 0.5, "of_which_the_change_from_the_perfect_film_eV": 0.75, "shift_with_the_hole_eV": {"r²SCAN": -0.04, "LAK": -0.04, "HSE06": -0.07}}, {"line": "In 3d of atom 6", "is": "a metal with a share of the trapped electrons", "neighbours": "O at 2.05, 2.23, 2.31 and 2.41 Å; nearest metal In at 2.70 Å", "from_the_defect_Å": 3.71, "in_the_perfect_film": "O at 2.01, 2.01, 2.23, 2.29, 2.37 and 2.56 Å; nearest metal Ga at 3.07 Å", "moved_from_there_Å": 0.43, "s_electrons_gained_in_r²SCAN": 0.13, "initial-state_shift_in_r²SCAN_eV": 0.3, "of_which_the_change_from_the_perfect_film_eV": 0.09, "shift_with_the_hole_eV": {"r²SCAN": -0.28, "LAK": -0.28, "HSE06": -0.33}}], "other_atoms_within_4_Å": {"columns": "the atom (and its neighbours), its distance from the defect in Å, its initial-state shift in r²SCAN, and the change in that from the perfect film, in eV", "rows": ["O 164 (Ga3) 2.24 1.30 0.22", "Ga 38 (5 O) 2.32 0.24 0.42", "O 86 (In2Ga) 2.42 0.14 0.11", "Ga 64 (4 O) 2.55 0.49 -0.11", "In 2 (6 O) 2.60 -0.03 0.16", "O 109 (InGa2) 2.65 0.26 0.18", "O 74 (In2Ga, was In3Ga) 2.77 -0.20 -0.49", "Ga 44 (4 O) 3.06 0.68 0.08", "O 105 (In2Ga2) 3.08 0.37 0.01", "O 117 (InGa2) 3.28 0.68 0.02", "O 113 (In2Ga2) 3.28 -0.28 0.17", "O 172 (In3Ga) 3.42 0.04 0.00", "Ga 63 (4 O) 3.42 0.24 0.10", "O 177 (In2Ga2, was InGa2) 3.43 0.68 0.03", "Ga 65 (4 O) 3.45 0.35 0.11", "In 8 (5 O) 3.51 0.12 0.07", "O 101 (In3Ga) 3.72 0.14 0.17", "O 103 (In2Ga) 3.72 -0.02 0.01", "O 160 (In4) 3.98 0.35 0.02"]}, "initial-state_shifts_in_r²SCAN_of_the_cell's_107_O_other_than_a_hydroxyl's": {"mean_change_from_the_perfect_film_of_the_12_within_4_Å_eV": 0.04, "greatest_eV": {"here": 1.3, "at_the_same_sites_in_the_perfect_film": 1.08}, "number_over_+0.8_eV": {"here": 1, "at_the_same_sites_in_the_perfect_film": 2}}, "rough_addition_to_the_shifts_beside_the_defect_if_it_were_alone,_with_no_background_or_free_carriers,_as_a_point_charge_in_the_film's_calculated_static_permittivity_eV": -0.2, "mean_seconds_for_one_hole_on_16_vCPUs,_with_the_last_two_starting_from_r²SCAN's_orbitals": {"the start in PBEsol": 205, "r²SCAN": 301, "LAK": 420, "HSE06": 2078}, "run_times": ["r²SCAN ground state, with core levels and field gradients, in VASP, 2 runs (180 to 181 atoms): 663 to 850 s each on 16 vCPUs (AMD EPYC).", "single points with a core hole in r²SCAN, then LAK, then HSE06, in VASP, 3 runs (181 atoms): 2,614 to 3,320 s each on 16 vCPUs (AMD EPYC, Intel Xeon).", "LAK ground state, with core levels and field gradients, in VASP (181 atoms): 1,083 s on 16 vCPUs (AMD EPYC).", "HSE06 ground state, with core levels and field gradients, in VASP (181 atoms): 4,265 s on 16 vCPUs (Intel Xeon)."]}